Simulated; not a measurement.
{"series": "Ions by the loss of F from TaFₙ(OH), in the gas", "what_changes": "the number of F ligands, n", "about": "These values are gathered from the members' own records, and the series may have further members that aren't given here. A pair of members is compared in the methods that have both. The methods disagree on it if two put it in opposite orders, each by more than any stated margin, and it's otherwise too close to tell if one is within that margin. Signs are counted likewise. A percentage is null where the mean size is within the margin. Agreement between methods doesn't show that they're right.", "quantities": [{"quantity": "the threshold at 0 K of dissociative attachment, with the electron on what is lost, in eV", "methods_and_checks": ["A threshold is the least energy that an electron has to bring for the parts at rest, with no barrier or resonance calculated, and a negative one means that the step gives out energy. Single points in PySCF, in a triple-zeta basis with diffuse functions (quadruple zeta for CCSD(T)), on ωB97X-D3(BJ) structures, with a shared spin–orbit shift and, unless the value is vertical, zero-point energy. A member may never have been made. Each ion has the lowest form that any start reached. Other isomers weren't searched for, and may lie lower. Thresholds of attachment aren't checked against measurements."], "members": [{"member": "e⁻ + TaF(OH) → Ta(OH) + F⁻", "note": "The methods disagree on the spin of TaF(OH): the doublet is lower in ωB97M-V, by up to 0.16 eV. The relaxed TaF(OH) is taken as the quartet in every method. In the reference determinant of CCSD(T), Ta(OH) is a mixture of spins (⟨S²⟩ is 2.20, against 2.00 for a pure triplet), which makes CCSD(T) and B2GP-PLYP-D3(BJ) less sure.", "ωB97M-V": 3.2, "PBE0-D3(BJ)": 3.55, "r²SCAN-D4": 3.79, "B2GP-PLYP-D3(BJ)": 3.4, "CCSD(T)": 3.26}, {"member": "e⁻ + TaF2(OH) → TaF(OH) + F⁻", "note": "The methods disagree on the spin of TaF(OH): the doublet is lower in ωB97M-V, by up to 0.16 eV. The relaxed TaF(OH) is taken as the quartet in every method.", "ωB97M-V": 3.44, "PBE0-D3(BJ)": 3.15, "r²SCAN-D4": 3.23, "B2GP-PLYP-D3(BJ)": 3.32, "CCSD(T)": 3.32}, {"member": "e⁻ + TaF3(OH) → TaF2(OH) + F⁻", "ωB97M-V": 2.33, "PBE0-D3(BJ)": 2.53, "r²SCAN-D4": 2.75, "B2GP-PLYP-D3(BJ)": 2.36, "CCSD(T)": 2.3}, {"member": "e⁻ + TaF4(OH) → TaF3(OH) + F⁻", "ωB97M-V": 2.66, "PBE0-D3(BJ)": 2.68, "r²SCAN-D4": 2.83, "B2GP-PLYP-D3(BJ)": 2.69, "CCSD(T)": 2.7}], "agreement": {"margin": 0.05, "all methods": {"on_each_member's_sign": {"agree": 4, "disagree": 0}, "on_each_pair's_order": {"agree": 5, "disagree": 1}}, "PBE0-D3(BJ) against ωB97M-V": {"on_each_member's_sign": {"agree": 4, "disagree": 0}, "on_each_pair's_order": {"agree": 5, "disagree": 1}, "mean_difference": 0.07, "mean_absolute_difference_as_percent_of_the_mean_size": 7.4, "mean_absolute_difference_in_changes_between_members_as_percent_of_their_mean_size": 54.3}, "r²SCAN-D4 against ωB97M-V": {"on_each_member's_sign": {"agree": 4, "disagree": 0}, "on_each_pair's_order": {"agree": 5, "disagree": 1}, "mean_difference": 0.242, "mean_absolute_difference_as_percent_of_the_mean_size": 12.0, "mean_absolute_difference_in_changes_between_members_as_percent_of_their_mean_size": 68.5}, "B2GP-PLYP-D3(BJ) against ωB97M-V": {"on_each_member's_sign": {"agree": 4, "disagree": 0}, "on_each_pair's_order": {"agree": 5, "disagree": 1}, "mean_difference": 0.035, "mean_absolute_difference_as_percent_of_the_mean_size": 3.3, "mean_absolute_difference_in_changes_between_members_as_percent_of_their_mean_size": 24.8}, "CCSD(T) against ωB97M-V": {"on_each_member's_sign": {"agree": 4, "disagree": 0}, "on_each_pair's_order": {"agree": 6, "disagree": 0}, "mean_difference": -0.0125, "mean_absolute_difference_as_percent_of_the_mean_size": 2.1, "mean_absolute_difference_in_changes_between_members_as_percent_of_their_mean_size": 15.8}}}, {"quantity": "the threshold at 0 K of dissociative ionisation, in eV", "methods_and_checks": ["A threshold is the least energy that an electron has to bring for the parts at rest, with no barrier or resonance calculated, and a negative one means that the step gives out energy. Single points in PySCF, in a triple-zeta basis with diffuse functions (quadruple zeta for CCSD(T)), on ωB97X-D3(BJ) structures, with a shared spin–orbit shift and, unless the value is vertical, zero-point energy. A member may never have been made. Each ion has the lowest form that any start reached. Other isomers weren't searched for, and may lie lower. The check that follows covers only the members that are marked as within it. On 16 measured thresholds of dissociative ionisation (of halomethanes, three hydrides and three carbonyls), ωB97M-V is off by a mean of 0.25 eV (2.1%), which passes the limit of 3% that was set beforehand, as do its trends."], "members": [{"member": "e⁻ + TaF(OH) → Ta(OH)⁺ + F + 2 e⁻", "note": "The methods disagree on the spin of TaF(OH): the doublet is lower in ωB97M-V, by up to 0.16 eV. The relaxed TaF(OH) is taken as the quartet in every method. The doublet of Ta(OH)⁺ lies too close to its quartet to be sure of its spin.", "ωB97M-V": 13.48, "PBE0-D3(BJ)": 13.43, "r²SCAN-D4": 13.63, "B2GP-PLYP-D3(BJ)": 13.53, "CCSD(T)": 13.56}, {"member": "e⁻ + TaF2(OH) → TaF(OH)⁺ + F + 2 e⁻", "ωB97M-V": 14.04, "PBE0-D3(BJ)": 13.74, "r²SCAN-D4": 13.83, "B2GP-PLYP-D3(BJ)": 13.97, "CCSD(T)": 14.05}, {"member": "e⁻ + TaF3(OH) → TaF2(OH)⁺ + F + 2 e⁻", "ωB97M-V": 13.24, "PBE0-D3(BJ)": 13.14, "r²SCAN-D4": 13.31, "B2GP-PLYP-D3(BJ)": 13.19, "CCSD(T)": 13.21}, {"member": "e⁻ + TaF4(OH) → TaF3(OH)⁺ + F + 2 e⁻", "ωB97M-V": 13.0, "PBE0-D3(BJ)": 12.86, "r²SCAN-D4": 13.04, "B2GP-PLYP-D3(BJ)": 12.98, "CCSD(T)": 13.02}], "agreement": {"margin": 0.05, "all methods": {"on_each_member's_sign": {"agree": 4, "disagree": 0}, "on_each_pair's_order": {"agree": 6, "disagree": 0}}, "PBE0-D3(BJ) against ωB97M-V": {"on_each_member's_sign": {"agree": 4, "disagree": 0}, "on_each_pair's_order": {"agree": 6, "disagree": 0}, "mean_difference": -0.147, "mean_absolute_difference_as_percent_of_the_mean_size": 1.1, "mean_absolute_difference_in_changes_between_members_as_percent_of_their_mean_size": 23.5}, "r²SCAN-D4 against ωB97M-V": {"on_each_member's_sign": {"agree": 4, "disagree": 0}, "on_each_pair's_order": {"agree": 6, "disagree": 0}, "mean_difference": 0.0125, "mean_absolute_difference_as_percent_of_the_mean_size": 0.9, "mean_absolute_difference_in_changes_between_members_as_percent_of_their_mean_size": 33.0}, "B2GP-PLYP-D3(BJ) against ωB97M-V": {"on_each_member's_sign": {"agree": 4, "disagree": 0}, "on_each_pair's_order": {"agree": 6, "disagree": 0}, "mean_difference": -0.0225, "mean_absolute_difference_as_percent_of_the_mean_size": 0.4, "mean_absolute_difference_in_changes_between_members_as_percent_of_their_mean_size": 11.6}, "CCSD(T) against ωB97M-V": {"on_each_member's_sign": {"agree": 4, "disagree": 0}, "on_each_pair's_order": {"agree": 6, "disagree": 0}, "mean_difference": 0.02, "mean_absolute_difference_as_percent_of_the_mean_size": 0.3, "mean_absolute_difference_in_changes_between_members_as_percent_of_their_mean_size": 10.1}}}, {"quantity": "the threshold at 0 K of dissociative attachment, with the electron on what remains, in eV", "methods_and_checks": ["A threshold is the least energy that an electron has to bring for the parts at rest, with no barrier or resonance calculated, and a negative one means that the step gives out energy. Single points in PySCF, in a triple-zeta basis with diffuse functions (quadruple zeta for CCSD(T)), on ωB97X-D3(BJ) structures, with a shared spin–orbit shift and, unless the value is vertical, zero-point energy. A member may never have been made. Each ion has the lowest form that any start reached. Other isomers weren't searched for, and may lie lower. Thresholds of attachment aren't checked against measurements."], "members": [{"member": "e⁻ + TaF(OH) → Ta(OH)⁻ + F", "note": "The methods disagree on the spin of TaF(OH): the doublet is lower in ωB97M-V, by up to 0.16 eV. The relaxed TaF(OH) is taken as the quartet in every method.", "ωB97M-V": 6.1, "PBE0-D3(BJ)": 6.18, "r²SCAN-D4": 6.38, "B2GP-PLYP-D3(BJ)": 6.31, "CCSD(T)": 6.12}, {"member": "e⁻ + TaF2(OH) → TaF(OH)⁻ + F", "note": "The methods disagree on the spin of TaF(OH)⁻: the singlet is lower in r²SCAN-D4, by up to 0.08 eV. The relaxed TaF(OH)⁻ is taken as the triplet in every method.", "ωB97M-V": 5.63, "PBE0-D3(BJ)": 5.53, "r²SCAN-D4": 5.79, "B2GP-PLYP-D3(BJ)": 5.67, "CCSD(T)": 5.57}, {"member": "e⁻ + TaF3(OH) → TaF2(OH)⁻ + F", "ωB97M-V": 5.24, "PBE0-D3(BJ)": 5.22, "r²SCAN-D4": 5.47, "B2GP-PLYP-D3(BJ)": 5.23, "CCSD(T)": 5.1}, {"member": "e⁻ + TaF4(OH) → TaF3(OH)⁻ + F", "ωB97M-V": 4.44, "PBE0-D3(BJ)": 4.56, "r²SCAN-D4": 4.84, "B2GP-PLYP-D3(BJ)": 4.52, "CCSD(T)": 4.38}], "agreement": {"margin": 0.05, "all methods": {"on_each_member's_sign": {"agree": 4, "disagree": 0}, "on_each_pair's_order": {"agree": 6, "disagree": 0}}, "PBE0-D3(BJ) against ωB97M-V": {"on_each_member's_sign": {"agree": 4, "disagree": 0}, "on_each_pair's_order": {"agree": 6, "disagree": 0}, "mean_difference": 0.02, "mean_absolute_difference_as_percent_of_the_mean_size": 1.5, "mean_absolute_difference_in_changes_between_members_as_percent_of_their_mean_size": 14.2}, "r²SCAN-D4 against ωB97M-V": {"on_each_member's_sign": {"agree": 4, "disagree": 0}, "on_each_pair's_order": {"agree": 6, "disagree": 0}, "mean_difference": 0.267, "mean_absolute_difference_as_percent_of_the_mean_size": 5.0, "mean_absolute_difference_in_changes_between_members_as_percent_of_their_mean_size": 14.3}, "B2GP-PLYP-D3(BJ) against ωB97M-V": {"on_each_member's_sign": {"agree": 4, "disagree": 0}, "on_each_pair's_order": {"agree": 6, "disagree": 0}, "mean_difference": 0.08, "mean_absolute_difference_as_percent_of_the_mean_size": 1.6, "mean_absolute_difference_in_changes_between_members_as_percent_of_their_mean_size": 13.0}, "CCSD(T) against ωB97M-V": {"on_each_member's_sign": {"agree": 4, "disagree": 0}, "on_each_pair's_order": {"agree": 6, "disagree": 0}, "mean_difference": -0.06, "mean_absolute_difference_as_percent_of_the_mean_size": 1.3, "mean_absolute_difference_in_changes_between_members_as_percent_of_their_mean_size": 8.9}}}]}